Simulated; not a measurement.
{"formula": "TaMo4Se10", "space_group": "P1", "property": "relaxed structure and formation energy", "method": {"name": "r²SCAN+rVV10", "program": "dft", "known_error": "On layered crystals in our tests, it missed measured formation enthalpies by 0.08 eV per atom and volumes by 1.9% on average. Its competing phases and elements may have used one too. Put on one zero, their energies agreed within 0.13 meV per atom in nine of ten, but about one magnetic run in fifty ended in another state."}, "notes": ["A learned potential took the relaxation's first steps, and DFT finished it. No distortion of lower symmetry was looked for, except any that an order of spins or orbitals brings, so the crystal may be unstable against one.", "The values with spin–orbit coupling rest on a further run, with no atom moved. All the others leave it out.", "The hull is built from a list of measured and predicted phases of these elements, in the same method. Most of those were relaxed by a learned potential and then loosely by DFT, which in a few left the potential's cell as it was.", "In our tests the cohesive energies of 22 transition metals missed by 0.4 eV per atom on average, and a compound carries its elements' errors in proportion.", "The states at the Fermi level are averaged over about 0.1 eV.", "A label such as Mo1 counts that element's sites, in the structure's order.", "The formation energy is relative to bcc Ta, bcc Mo and trigonal Se.", "Our list of phases has no other structure of this formula, so none was compared."], "structure": {"cell": {"a": 5.797, "b": 6.688, "c": 8.858, "alpha": 100.91, "beta": 109.1, "gamma": 98.3}, "sites": [["Ta", "1a", 0, 0, 0], ["Mo", "1a", 0.1983, -0.0003, 0.4033], ["Mo", "1a", 0.397, 0, 0.7975], ["Mo", "1a", 0.5999, -0.0003, 0.2025], ["Mo", "1a", 0.795, -0.0001, 0.5968], ["Se", "1a", 0.0612, 0.7436, 0.5495], ["Se", "1a", 0.1979, 0.2559, 0.6517], ["Se", "1a", 0.2688, 0.7418, 0.9485], ["Se", "1a", 0.4061, 0.2575, 0.0517], ["Se", "1a", 0.4607, 0.7434, 0.3481], ["Se", "1a", 0.5973, 0.2557, 0.4505], ["Se", "1a", 0.6592, 0.742, 0.7449], ["Se", "1a", 0.7969, 0.2576, 0.8481], ["Se", "1a", 0.8634, 0.7419, 0.152], ["Se", "1a", 1.0006, 0.2575, 0.2552]], "relaxed_in": "r²SCAN+rVV10", "before_relaxation": {"source": "a guess, made by putting other elements into another crystal's structure, and relaxing or resizing it with learned potentials", "space_group": "P1", "cell": {"a": 5.807, "b": 7.307, "c": 8.867, "alpha": 100.02, "beta": 109.11, "gamma": 97.62}, "sites": [["Ta", "1a", 0, 0, 0], ["Mo", "1a", 0.2017, 0.0002, 0.4033], ["Mo", "1a", 0.3973, 0.0004, 0.7981], ["Mo", "1a", 0.6007, 0.0002, 0.2028], ["Mo", "1a", 0.7994, 0.0004, 0.5978], ["Se", "1a", 0.07, 0.7658, 0.5536], ["Se", "1a", 0.1947, 0.2348, 0.6474], ["Se", "1a", 0.2747, 0.7647, 0.953], ["Se", "1a", 0.4002, 0.2356, 0.0475], ["Se", "1a", 0.47, 0.7661, 0.3533], ["Se", "1a", 0.5945, 0.2343, 0.4472], ["Se", "1a", 0.6676, 0.7653, 0.7497], ["Se", "1a", 0.7928, 0.2352, 0.8438], ["Se", "1a", 0.8714, 0.7648, 0.1567], ["Se", "1a", 0.9966, 0.2351, 0.2507]]}}, "values": {"formation_energy_eV_per_atom": -0.787, "energy_above_hull_meV_per_atom": 6, "cohesive_energy_eV_per_atom": 4.74, "band_gap_eV": 0.0, "states_at_fermi_level_per_eV_per_atom": 0.31, "unenhanced_sommerfeld_coefficient_mJ_per_K2_per_mol_of_atoms": 0.74, "density_g_per_cm3": 7.24, "volume_Å3_per_atom": 20.71, "magnetic_order": "none", "formation_energy_with_spin_orbit_eV_per_atom": -0.785, "band_gap_with_spin_orbit_eV": 0.0, "states_at_fermi_level_with_spin_orbit_per_eV_per_atom": 0.28, "dimensions_of_bonding": 2, "is_polar": true, "nearest_neighbours_Å": {"Mo–Se": 2.52, "Ta–Se": 2.56}, "neighbours": {"Ta": "6 Se (2 at 2.56 and 4 at 2.57 Å) and 6 Mo at 3.35 to 3.38 Å [TaSe₆ trigonal prism]", "Mo1 and Mo4": "6 Se at 2.52 to 2.54 Å, 5 Mo at 3.30 to 3.36 Å and 1 Ta at 3.38 Å [MoSe₆ trigonal prism]", "Mo2 and Mo3": "6 Se at 2.52 to 2.54 Å, 4 Mo at 3.30 to 3.39 Å and 2 Ta at 3.35 to 3.37 Å [MoSe₆ trigonal prism]", "Se1, Se2, Se5 and Se6": "3 Mo at 2.52 to 2.53 Å", "Se3, Se4, Se7, Se8, Se9 and Se10": "2 Mo at 2.53 to 2.54 Å and 1 Ta at 2.56 to 2.57 Å"}, "lowest_mixture_of_other_formulas": [{"formula": "MoSe2", "space_group": "R3m", "share_of_atoms": 0.6, "formation_energy_eV_per_atom": -0.754, "structure_is_from": "the Materials Project"}, {"formula": "TaMoSe4", "space_group": "Pm", "share_of_atoms": 0.4, "formation_energy_eV_per_atom": -0.851, "structure_is_from": "our own calculations"}], "energy_above_that_mixture_meV_per_atom": 6}, "notes_on_the_results": {"notes": ["Through its 6 Se, Ta shares edges with 6 Mo. Through their 6 Se, Mo1 and Mo4 each share edges with 1 Ta and 5 Mo. Through their 6 Se, Mo2 and Mo3 each share edges with 2 Ta and 4 Mo.", "The strongest bonds, judged by their lengths, form layers, and the shortest contact between those is Se–Se at 3.63 Å.", "No lower state came from starting with parallel spins.", "Its Fermi level lies about 0.6 eV below a gap of about 0.8 eV, with 1 hole between them for every 15 atoms."]}, "run_times": {"relaxation_and_ground_state": ["The learned potential PET-MAD, first guess at the structure, which DFT may not use (15 atoms): 17 s on 4 vCPUs (AMD EPYC).", "r²SCAN+rVV10 single point, 4 runs (15 atoms): from 17 s (120 k-points, light settings) to 32 s (120 k-points, spin-polarised, light settings) on 16 vCPUs (AMD EPYC), summing to 98 s.", "r²SCAN+rVV10 relaxation, 3 runs (15 atoms): from 31 s (140 k-points, 2 steps) to 76 s (300 k-points, 4 steps) on 16 vCPUs (AMD EPYC), summing to 3.0 min.", "r²SCAN+rVV10 single point with band energies (15 atoms, 168 k-points, bands at 413 k-points): 93 s on 16 vCPUs (AMD EPYC).", "r²SCAN+rVV10 single point with density of states (15 atoms, 60 k-points, 480-point k-mesh for the density of states): 30 s on 16 vCPUs (AMD EPYC).", "r²SCAN+rVV10+SOC single point with density of states (15 atoms, 60 k-points, 480-point k-mesh for the density of states): 3.2 min on 16 vCPUs (AMD EPYC).", "Together these used 2.6 vCPU-hours."]}}